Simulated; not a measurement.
{"formula": "Ca5Cu2Zn", "space_group": "I4/mcm", "property": "relaxed structure and formation energy", "method": {"name": "r²SCAN", "program": "dft", "known_error": "On alloys and other crystals with few anions or none in our tests, it missed measured formation enthalpies by 0.05 eV per atom and volumes by 1.5% on average. Its competing phases and elements may have used any of our builds. Put on one zero, their energies agreed within 0.13 meV per atom in nine of ten, but about one magnetic run in fifty ended in another state."}, "notes": ["A learned potential took the relaxation's first steps, and DFT finished it. No distortion of lower symmetry was looked for, except any that an order of spins or orbitals brings, so the crystal may be unstable against one.", "The hull is built from a list of measured and predicted phases of these elements, in the same method. Most of those were relaxed by a learned potential and then loosely by DFT, which in a few left the potential's cell as it was.", "In our tests the cohesive energies of 22 transition metals missed by 0.4 eV per atom on average, and a compound carries its elements' errors in proportion.", "The states at the Fermi level are averaged over about 0.1 eV.", "A label such as Ca1 counts that element's sites, in the structure's order.", "The formation energy is relative to fcc Ca, fcc Cu and hcp Zn.", "Our list of phases has no other structure of this formula, so none was compared."], "structure": {"cell": {"a": 7.781, "c": 14.647}, "sites": [["Ca", "4c", 0, 0, 0], ["Ca", "16l", 0.171, 0.671, 0.1419], ["Cu", "8h", 0.389, 0.889, 0], ["Zn", "4a", 0, 0, 0.25]], "relaxed_in": "r²SCAN", "before_relaxation": {"source": "a calculated one from the Alexandria database", "space_group": "I4/mcm", "cell": {"a": 7.822, "c": 14.651}, "sites": [["Ca", "4c", 0, 0, 0], ["Ca", "16l", 0.1698, 0.6698, 0.1422], ["Cu", "8h", 0.3862, 0.8862, 0], ["Zn", "4a", 0, 0, 0.25]]}}, "values": {"formation_energy_eV_per_atom": -0.123, "energy_above_hull_meV_per_atom": 3, "cohesive_energy_eV_per_atom": 2.58, "band_gap_eV": 0.0, "states_at_fermi_level_per_eV_per_atom": 0.65, "unenhanced_sommerfeld_coefficient_mJ_per_K2_per_mol_of_atoms": 1.54, "density_g_per_cm3": 2.94, "volume_Å3_per_atom": 27.71, "magnetic_order": "none", "dimensions_of_bonding": 3, "is_polar": false, "nearest_neighbours_Å": {"Cu–Cu": 2.44, "Ca–Cu": 3.06, "Ca–Zn": 3.29}, "neighbours": {"Ca1": "4 Cu at 3.15 Å, 8 Ca at 3.56 Å and 2 Zn at 3.66 Å", "Ca2": "3 Cu (2 at 3.06 and 1 at 3.17 Å), 2 Zn at 3.29 Å and 4 Ca (2 at 3.56, 1 at 3.61 and 1 at 3.76 Å)", "Cu": "1 Cu at 2.44 Å and 8 Ca (4 at 3.06, 2 at 3.15 and 2 at 3.17 Å)", "Zn": "10 Ca (8 at 3.29 and 2 at 3.66 Å)"}, "lowest_mixture_of_other_formulas": [{"formula": "Ca2Cu", "space_group": "Pnma", "share_of_atoms": 0.75, "formation_energy_eV_per_atom": -0.084, "structure_is_from": "the Materials Project"}, {"formula": "CaZn", "space_group": "Pnma", "share_of_atoms": 0.25, "formation_energy_eV_per_atom": -0.252, "structure_is_by_analogy": true}], "energy_above_that_mixture_meV_per_atom": 3}, "notes_on_the_results": {"notes": ["The relaxed crystal is itself among the listed phases, one built by analogy with a form of Ca₅Cu₂Cd.", "No lower state came from starting with parallel or opposed spins."]}, "run_times": {"relaxation_and_ground_state": ["The learned potential PET-MAD, first guess at the structure, which DFT may not use (16 atoms): 14 s on 4 vCPUs (AMD EPYC).", "r²SCAN single point, 8 runs (16 atoms): from 15 s (75 k-points, light settings) to 40 s (75 k-points, spin-polarised, light settings) on 4 vCPUs (AMD EPYC), summing to 3.6 min.", "r²SCAN single point, 2 runs (32 atoms, 64 k-points, spin-polarised, light settings): 26 to 55 s each on 16 vCPUs (AMD EPYC).", "r²SCAN relaxation (16 atoms, 5×5×5 k-mesh, 4 steps): 12 s on 16 vCPUs (AMD EPYC).", "r²SCAN single point with band energies (16 atoms, 5×5×5 k-mesh, bands at 61 k-points): 20 s on 16 vCPUs (AMD EPYC).", "Together these used 45 vCPU-minutes."]}}